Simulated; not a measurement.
{"series": "The Si vacancy on CaSi2 (space group R-3m)", "what_changes": "the face", "about": "These values are gathered from the members' own records, and the series may have further members that aren't given here. A pair of members is compared in the methods that have both. The methods disagree on it if two put it in opposite orders, each by more than any stated margin, and it's otherwise too close to tell if one is within that margin. Signs are counted likewise. A percentage is null where the mean size is within the margin. Agreement between methods doesn't show that they're right.", "quantities": [{"quantity": "its migration barrier in the easiest direction, in eV", "methods_and_checks": ["Plane-wave DFT, on the structures of each member's meta-GGA, which began from a learned potential's search. PBEsol and RPBE are single points. A migration barrier is the highest saddle of the lowest route found on which the defect advances without end, over the lowest form that has the same atoms, which needn't lie on that route. The faces are bare and relaxed, and are ideal cuts unless a note says otherwise. A plane's energy here is the mean of an ideal cut's two sides, so a single face of another plane can be lower. This method missed its lab check. The main method differed from 11 measured barriers of a metal's own adatom, on faces of Al, Cu, Ir, Rh and W, by 22% on average (9 too high), and gave no value for 1 more. Our limit for passing is 20%. Vacancies, formation energies and compounds' faces are unchecked."], "members": [{"member": "(0001)", "note": "Its cell has 72 sites. In r²SCAN the Ca adatom on (0001) forms for under 0.15 eV, so in equilibrium this face wouldn't stay as it was cut.", "r²SCAN": 0.41, "PBEsol": 0.03, "RPBE": 0.33}, {"member": "(10-11)"}, {"member": "(11-20)"}]}, {"quantity": "its activation energy in the easiest direction, with its effective formation from the bulk at the exact composition, in eV", "methods_and_checks": ["Plane-wave DFT, on the structures of each member's meta-GGA, which began from a learned potential's search. PBEsol and RPBE are single points. A migration barrier is the highest saddle of the lowest route found on which the defect advances without end, over the lowest form that has the same atoms, which needn't lie on that route. The faces are bare and relaxed, and are ideal cuts unless a note says otherwise. A plane's energy here is the mean of an ideal cut's two sides, so a single face of another plane can be lower. This method missed its lab check. The main method differed from 11 measured barriers of a metal's own adatom, on faces of Al, Cu, Ir, Rh and W, by 22% on average (9 too high), and gave no value for 1 more. Our limit for passing is 20%. Vacancies, formation energies and compounds' faces are unchecked."], "members": [{"member": "(0001)", "note": "Its cell has 72 sites. In r²SCAN the Ca adatom on (0001) forms for under 0.15 eV, so in equilibrium this face wouldn't stay as it was cut.", "r²SCAN": 1.49, "PBEsol": 1.17, "RPBE": 1.4}, {"member": "(10-11)"}, {"member": "(11-20)"}]}]}